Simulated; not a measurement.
{"formula": "PtIn6Ge2O9", "space_group": "Fm-3m", "property": "point defect", "of": {"defect": "Al on Ge's site"}, "method": {"name": "HSE06 supercell at one k-point, with the atoms held where r²SCAN left them after a search in PBEsol, and corrected for its size", "program": "VASP 6.6.1, with our DFT code for the band gap and the permittivities, and pydefect 0.10.1 for the correction"}, "notes": ["Charges from +1 to −1 were calculated, in a supercell of 72 atoms whose images lie 10.1 Å apart. There, at one mean-value k-point, away from Γ, VASP relaxed ten defect structures with PBEsol, and then, with r²SCAN, the best at each charge that the defect held. A relaxation stops, often at its first step in the second functional, once it is predicted to gain under 4 meV more in the first or 8 meV in the second, and that gain is counted. One that runs out of steps may have up to 50 meV left. The size correction (after Kumagai and Oba) uses a static permittivity of 18.4.", "Only the nearest neighbours are listed, so longer bonds may be left out.", "In such a compound of Pt, HSE06's gap may be too wide as well as too narrow, and the levels' depths err with it.", "The remaining notes are on the crystal's structure and ground state.", "The gap of an oxide of Zn, Cd, In or tetravalent Sn in r²SCAN is often half the real one."], "caution": "Some of these results are doubtful; see the notes after them.", "values": {"host_band_gap_eV": 2.55, "stable_charges": [0, -1], "further_charges_may_be_stable": true, "transition_levels": [{"charges": "0/-1", "above_valence_band_eV": null, "below_conduction_band_eV": null}]}, "structure": {"cell": {"a": 10.1}, "sites": [["Pt", "4a", 0, 0, 0], ["In", "24e", 0.2615, 0, 0], ["Ge", "8c", 0.25, 0.25, 0.25], ["O", "4b", 0.5, 0.5, 0.5], ["O", "32f", 0.3504, 0.3504, 0.3504]], "relaxed_in": "r²SCAN", "starting_structure": "a measured one from the Crystallography Open Database"}, "ground_state": {"method": "r²SCAN", "program": "our DFT code", "energy_above_hull_meV_per_atom": 0, "magnetic_order": "none"}, "notes_on_the_results": {"notes": ["VASP then ran HSE06 on two of the defect's structures and on the perfect cell, with the atoms held. Those are the states that were stable in r²SCAN or might become so, and the hybrid hasn't tested any other charge. The valence-band top is the perfect cell's highest level, moved by r²SCAN's step from its k-point to the true top, and the gap of 2.5 eV is HSE06's by our DFT code. These values leave out spin–orbit coupling, which narrows the ground state's gap by 0.09 eV.", "As the Fermi level rises through the gap, the defect's charge goes from 0 to −1. (0/−1) isn't settled: at a charge of 0, the search for a trapped hole found only one that has at most a quarter of its orbital on any one atom, and whose depth this method can't give. It isn't known whether the defect can turn positive.", "Counting from the valence-band top, the study from r²SCAN's energies, in the same gap, has (0/−1) not settled.", "At a charge of −1, it has 4 O at 1.76 Å, where Ge had 4 O at 1.76 Å.", "In HSE06 some of the charge is in a band at a charge of 0, so that state is left out.", "These further numbers aren't settled. A state at a charge of 0 isn't counted, since some of the charge is in a band. If it is counted, then by HSE06's own states, at 0 and −1, (0/−1) lies 0.23 eV above the valence-band top. The energy of a hole in a wide orbital depends on the cell. At its one k-point, the perfect crystal's highest filled level lies 0.05 eV below the valence-band top, and the hole gains up to 0.13 eV by exchange with itself."], "on_the_method": {"known_error": "Only two deep acceptors' levels were checked, which were 0.06 and 0.13 eV deeper than measured."}}, "run_times": {"this_property": ["Our DFT code, r²SCAN single point (18 atoms, 4×4×4 k-mesh): 7 s on 4 vCPUs (AMD EPYC 9R45).", "Our DFT code, HSE06 single point with band energies (18 atoms, 4×4×4 k-mesh, bands at 1 k-point): 59 s on 16 vCPUs (AMD EPYC).", "Our DFT code, r²SCAN single point with band energies (18 atoms, 4×4×4 k-mesh, bands at 4 k-points): 13 s on 4 vCPUs (Intel Xeon Platinum 8259CL).", "Our DFT code, r²SCAN DFPT Γ-point phonons, permittivity and Born charges with their ground state (18 atoms, 4×4×4 k-mesh, further k-points of its own for the field's response): 40 s on 16 vCPUs (AMD EPYC).", "pydefect, finite-size charge corrections, 13 runs: 2 to 3 s each on 4 vCPUs, summing to 28 s.", "Its runs, timed or not, include those on the perfect crystal, and the semilocal search for the defect's structures."]}}